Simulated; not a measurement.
{"formula": "TiPtGe", "space_group": "F-43m", "property": "Seebeck coefficient against doping and temperature", "of": {"carriers": "electrons"}, "method": {"name": "Boltzmann equation at a constant relaxation time, on HSE06's bands with spin–orbit coupling", "program": "The DFT code and BoltzTraP2 26.3.1", "known_error": "In our tests on 16 doped crystals with gaps under 1 eV in r²SCAN, it missed 66 measured coefficients by 20 μV/K in the median, and nine in ten by under 70. Our tests had bands that were fitted to HSE06's levels at fewer k-points."}, "notes": ["In an intermetallic compound of a transition metal, HSE06 can make the gap far too wide.", "Each mass is that of one parabolic band with as many electrons and the same conductivity or Seebeck coefficient.", "While one sign of carrier conducts, the coefficient depends on how the relaxation time changes with energy, and not on its length. The second set of values has scattering in proportion to the density of states, which in doped crystals missed measurements by more, nearly always falling short, and sometimes had the wrong sign.", "Doping only moves the Fermi level in the static crystal's bands, which is crude at 10²¹ per cm³. Phonon drag and polarons are left out, and whether the crystal can be so doped or so heated isn't calculated.", "The remaining notes are on the crystal's structure and ground state.", "In an intermetallic compound, boride, carbide or silicide of a transition metal, the gap in r²SCAN can be too wide as well as too narrow.", "With spin–orbit coupling a gap in r²SCAN is usually too narrow, so it needn't be nearer the real one than the gap without."], "caution": "Some of these results are doubtful; see the notes after them.", "structure": {"cell": {"a": 5.948}, "sites": [["Ti", "4a", 0, 0, 0], ["Pt", "4c", 0.25, 0.25, 0.25], ["Ge", "4b", 0.5, 0.5, 0.5]], "relaxed_in": "r²SCAN", "starting_structure": "a calculated one from the Materials Project"}, "values": {"net_doping_per_cm3": [1e+18, 1e+19, 1e+20, 1e+21], "seebeck_coefficient_microvolt_per_K": {"300 K": [-672, -474, -282, -119], "600 K": [-774, -576, -379, -193], "900 K": [-825, -631, -433, -240]}, "seebeck_coefficient_with_scattering_by_density_of_states_microvolt_per_K": {"300 K": [-600, -403, -215, -73], "600 K": [-703, -505, -309, -131], "900 K": [-748, -560, -363, -174]}, "conductivity_over_relaxation_time_1e18_per_ohm_m_s": {"300 K": [0.018, 0.18, 1.8, 19], "600 K": [0.018, 0.18, 1.8, 18], "900 K": [0.016, 0.16, 1.6, 16]}, "undoped_seebeck_coefficient_microvolt_per_K": {"900 K": 84}, "undoped_seebeck_coefficient_with_scattering_by_density_of_states_microvolt_per_K": {"900 K": 496}, "undoped_conductivity_over_relaxation_time_1e18_per_ohm_m_s": {"900 K": 0.0015}, "undoped_carriers_of_each_sign_per_cm3": {"900 K": 4e+16}, "fermi_level_above_the_conduction_band_bottom_eV": {"300 K": [-0.13, -0.07, -0.01, 0.09], "600 K": [-0.32, -0.2, -0.08, 0.06], "900 K": [-0.55, -0.37, -0.19, 0.01]}, "conductivity_mass_in_electron_masses": {"300 K": [1.5, 1.5, 1.5, 1.5], "600 K": [1.6, 1.6, 1.6, 1.6], "900 K": [1.7, 1.7, 1.7, 1.8]}, "seebeck_mass_in_electron_masses": {"300 K": [4.0, 4.0, 4.1, 4.5], "600 K": [4.4, 4.4, 4.4, 4.5], "900 K": [4.5, 4.5, 4.5, 4.5]}, "highest_power_factor_over_relaxation_time_1e10_W_per_m_K2_s": {"300 K": 27, "600 K": 66, "900 K": 90}, "doping_at_that_power_factor_per_cm3": {"300 K": 1e+21, "600 K": 1e+21, "900 K": 1e+21}, "seebeck_coefficient_at_that_power_factor_microvolt_per_K": {"300 K": -119, "600 K": -193, "900 K": -240}, "gap_of_these_bands_eV": 1.52}, "ground_state": {"method": "r²SCAN", "program": "dft", "energy_above_hull_meV_per_atom": 0, "magnetic_order": "none"}, "notes_on_the_results": {"notes": ["HSE06's levels were calculated at every k-point. A rough fit to them, from r²SCAN's bands, served only to choose the first of those k-points.", "The bands have a gap of 1.52 eV, against a gap of 0.96 eV in r²SCAN with spin–orbit coupling.", "Within 0.3 eV of their bottom, the conduction bands have minima at X (3 valleys) and at X (3 valleys, 0.05 eV higher). Valleys with a barrier of under 15 meV between them count as one. Where two bands cross, the interpolation can make the crossing look like a valley.", "The sums count the calculated bands' states within 1.2 eV of the band edges, with BoltzTraP2's limit on the Fermi function's argument (fd._FD_XMAX) set to 60. For the second set, our script finds the mean squared velocity at each energy in bins of 0.005 meV, on up to eight randomly shifted k-meshes.", "BoltzTraP2 interpolated the bands from 138 k-points that symmetry leaves distinct, and misses further points near the edges by about 1 meV. As a check, the sums were repeated with those further points in the interpolation, with other random shifts. That changes the given tables of Seebeck coefficients and conductivities by 1% or less, with a coefficient's size taken as at least 86 μV/K and at most 500.", "At 900 K and light doping, the undoped crystal's own electrons and holes shrink the second set's values. Those values then hang on the gap.", "The undoped values hang on the gap, and the coefficient above all on the assumption that electrons and holes have the same relaxation time. At 900 K they hold only for a perfect crystal, since a real one's defects can outnumber so few carriers. At 300 and 600 K so few carriers cross the gap that they aren't given.", "The highest power factor is sought among the dopings of 10¹⁷ to 10²¹ per cm³ that give the coefficient the carriers' own sign, and leave the Fermi level within 0.5 eV of the gap. At 300, 600 and 900 K it is still rising at one of those limits."]}, "run_times": {"this_property": ["r²SCAN+SOC single point with band energies, 7 runs (3 atoms, 6×6×6 k-mesh): from 8 s (bands at 10 k-points) to 16 s (bands at 82 k-points) on 4 vCPUs (AMD EPYC), summing to 75 s.", "Gaussian-process model of a hybrid's correction to the bands, 5 runs: 1 to 3 s each on 4 vCPUs, summing to 9 s.", "HSE06+SOC single point with band energies, 7 runs (3 atoms, 5×5×5 k-mesh, light settings): from 38 s (bands at 20 k-points) to 3.4 min (bands at 214 k-points) on 16 vCPUs, summing to 8.1 min.", "BoltzTraP2, band interpolation and Boltzmann transport, 2 runs (3 atoms, 14 bands): 38 s (178 irreducible k-points) and 39 s (138 irreducible k-points) on 4 vCPUs (Intel Xeon).", "BoltzTraP2, band interpolation and search for valleys (3 atoms, 14 bands, 138 irreducible k-points): 6 s on 4 vCPUs (Intel Xeon).", "Together these used 2.3 vCPU-hours."]}}